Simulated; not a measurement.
{"formula": "Mn3Cr2Sn(PO4)6", "space_group": "P1", "property": "refractive index and optical absorption", "method": {"name": "r²SCAN+U by independent particles, moved to HSE06's gap, without excitons, local fields, phonons or spin–orbit coupling", "program": "dft", "known_error": "We have no test on magnets, and in our tests on 54 other crystals with direct gaps over 1.2 eV, it missed the refractive index measured below the gap by 3% on average."}, "notes": ["Spin–orbit coupling, which is left out, may change the gap and this spectrum.", "HSE06 can hold up moments and open a false gap in a compound that is really a metal, as many with one d electron or a mixed valence are.", "The onsets share the error of HSE06's gap. In our tests on 44 magnetic insulators of 3d metals, HSE06 missed the measured gap, mostly an edge of absorption, by 0.7 eV on average, and was usually too wide.", "The remaining notes are on the crystal's structure and ground state.", "In our tests on oxides, the gap in r²SCAN with a U missed measured ones by 0.5 eV on average, and was about as often too wide as too narrow.", "r²SCAN+U can choose the wrong magnetic order, or give one to a crystal that really has none.", "With a U, an order of the d orbitals can distort a crystal far more than it really does."], "caution": "Some of these results are doubtful; see the notes after them.", "values": {"refractive_index_at_long_wavelengths": 1.94, "electronic_permittivity": 3.75, "refractive_index_at_589_nm": 1.69, "refractive_index_at_589_nm_by_polarisation": {"at 21° from a": 1.39, "at 54° from c": 1.47, "at 37° from c": 2.13}, "birefringence_at_long_wavelengths": 0.167, "birefringence_at_589_nm": 0.735, "abbe_number": null, "onset_of_direct_absorption_at_1_per_μm_eV": 1.47, "onset_above_band_gap_eV": 0.05, "onset_of_direct_absorption_at_10_per_μm_eV": 1.77, "direct_absorption_at_589_nm_per_μm": 3.9, "efficiency_of_an_ideal_solar_cell_0.5_μm_thick_by_direct_absorption_percent": 26.1}, "structure": {"cell": {"a": 8.224, "b": 8.376, "c": 8.462, "alpha": 61.5, "beta": 62.61, "gamma": 62.3}, "sites": [["Mn", "1a", 0, 0, 0], ["Mn", "1a", 0.1944, 0.2105, 0.2074], ["Mn", "1a", 0.4851, 0.501, 0.4965], ["Cr", "1a", 0.3408, 0.3563, 0.353], ["Cr", "1a", 0.8428, 0.8612, 0.859], ["Sn", "1a", 0.6904, 0.7136, 0.7099], ["P", "1a", 0.0911, 0.8035, 0.4041], ["P", "1a", 0.2862, 0.598, 0.9097], ["P", "1a", 0.3925, 0.1097, 0.7918], ["P", "1a", 0.5844, 0.9063, 0.3002], ["P", "1a", 0.7923, 0.4026, 0.1012], ["P", "1a", 0.889, 0.3078, 0.6008], ["O", "1a", 0.0129, 0.8264, 0.2644], ["O", "1a", 0.0857, 0.752, 0.9198], ["O", "1a", 0.0942, 0.2962, 0.4587], ["O", "1a", 0.1575, 0.9667, 0.3548], ["O", "1a", 0.2509, 0.6007, 0.4242], ["O", "1a", 0.2554, 0.0313, 0.8046], ["O", "1a", 0.2694, 0.4433, 0.1137], ["O", "1a", 0.3423, 0.1729, 0.9506], ["O", "1a", 0.3442, 0.5244, 0.7566], ["O", "1a", 0.4193, 0.2664, 0.5883], ["O", "1a", 0.4264, 0.1095, 0.2859], ["O", "1a", 0.4401, 0.6694, 0.8866], ["O", "1a", 0.5082, 0.7484, 0.3577], ["O", "1a", 0.587, 0.4208, 0.2452], ["O", "1a", 0.6024, 0.9544, 0.7814], ["O", "1a", 0.6526, 0.8772, 0.4558], ["O", "1a", 0.7337, 0.9193, 0.1032], ["O", "1a", 0.7369, 0.3631, 0.5152], ["O", "1a", 0.7802, 0.6124, 0.9483], ["O", "1a", 0.8379, 0.2598, 0.0183], ["O", "1a", 0.8429, 0.4625, 0.6764], ["O", "1a", 0.8951, 0.1076, 0.7524], ["O", "1a", 0.9409, 0.7882, 0.6094], ["O", "1a", 0.9481, 0.3614, 0.1777]], "relaxed_in": "r²SCAN+U (U = 1.7 eV on Mn and 1 eV on Cr)", "starting_structure": "a calculated one from the Alexandria database"}, "ground_state": {"method": "r²SCAN+U", "program": "dft", "energy_above_hull_meV_per_atom": 95, "magnetic_order": "antiferromagnetic"}, "notes_on_the_results": {"notes": ["Every transition is moved up by 1.11 eV, which makes the least direct gap 1.47 eV, as in HSE06. The band gap in HSE06 is 1.42 eV, and without phonons nothing is absorbed between the two.", "The transition across r²SCAN+U's least direct gap is forbidden or nearly so: its Kane energy 2|p|²/m is under 0.01 eV. No transition at that point up to 3.0 eV higher has a mean Kane energy of 1 eV.", "Up to 8 eV, the mean ε₂, smoothed by 0.1 eV, has peaks of 2.8 at 1.9 eV and 1.9 at 6.6 eV.", "Light of 589 nm lies above the direct gap, so the index there is the real part of a complex one, which we haven't tested and which can change fast with the wavelength. The mean index doesn't rise from 656 nm to 486, where it is 2.30 and 1.66, so it has no Abbe number.", "Sunlight (AM1.5G) offers 32.1 mA/cm² above the band gap of 1.42 eV, of which a film 500 nm thick on a mirror, with no reflection at its front, absorbs 25.4 by direct transitions. With only the radiative loss of a perfect absorber with that gap, a film's efficiency would be 26.1%. That is as uncertain as the absorption near the edge.", "The shift exceeds the gap that it corrects, so the strength of the absorption near the edge is uncertain. Where that absorption is strong, the index is uncertain too, even at long wavelengths. In a magnet one shift for all transitions is crude, and those within an ion's own shell, which colour many such crystals, are missing.", "The remaining notes are on the crystal's structure and ground state.", "The crystal's relaxation began in space group R3 with 36 atoms in the primitive cell, and didn't keep that symmetry."]}, "run_times": {"this_property": ["HSE06 single point with band energies (72 atoms, 6 k-points, bands at 6 k-points, spin-polarised): 4.0 min on 32 vCPUs (Intel Xeon).", "r²SCAN+U single point with independent-particle optics (72 atoms, 105 k-points, 505 bands, k·p interpolation between the k-points, spin-polarised): 14 min on 32 vCPUs (AMD EPYC).", "r²SCAN+U single point with independent-particle optics (72 atoms, 105 k-points, 1 k-point for the optics, 131 empty bands, spin-polarised): 17 min on 32 vCPUs (AMD EPYC).", "Together these used 18 vCPU-hours."]}}